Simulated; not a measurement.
{"formula": "Sr3GaSn2", "space_group": "Pnma", "property": "electric field gradients and quadrupole couplings", "method": {"name": "r²SCAN", "program": "dft", "known_error": "In our tests on 74 crystals, 83 quadrupole couplings of various elements lay typically 10% from the measured ones, and within 25% four times in five, though small ones can be far off."}, "notes": ["The gradients are for atoms at rest. Vzz is the tensor's principal value of largest size. A coupling is the size of eQVzz/h, for the isotope's tabulated quadrupole moment Q (Stone, IAEA, INDC(NDS)-0833, 2021). A site's number counts its element's sites in the structure's order.", "Spin–orbit coupling is left out, which can move the gradients at and beside Sn. In our tests it moved some heavy elements' by next to nothing, and Bi's in Bi₂Se₃ by over half."], "caution": "Some of these results are doubtful; see the notes after them.", "structure": {"cell": {"a": 13.159, "b": 4.554, "c": 13.644}, "sites": [["Sr", "4c", 0.0648, 0.25, 0.1204], ["Sr", "4c", 0.2016, 0.25, 0.7927], ["Sr", "4c", 0.3802, 0.25, 0.0502], ["Ga", "4c", 0.145, 0.25, 0.3456], ["Sn", "4c", 0.3035, 0.25, 0.4841], ["Sn", "4c", 0.4725, 0.25, 0.8185]], "relaxed_in": "r²SCAN", "starting_structure": "a calculated one from the Alexandria database"}, "values": {"sites": {"Sr1": {"Vzz_1e21_V_per_m2": -1.42, "asymmetry": 0.62, "isotope": "87Sr", "quadrupole_coupling_size_MHz": 10.5, "highest_NQR_line_MHz": 1.69}, "Sr2": {"Vzz_1e21_V_per_m2": 2.51, "asymmetry": 0.75, "isotope": "87Sr", "quadrupole_coupling_size_MHz": 18.5, "highest_NQR_line_MHz": 2.93}, "Sr3": {"Vzz_1e21_V_per_m2": 4.22, "asymmetry": 0.36, "isotope": "87Sr", "quadrupole_coupling_size_MHz": 31.1, "highest_NQR_line_MHz": 5.13}, "Ga": {"Vzz_1e21_V_per_m2": 1.27, "asymmetry": 0.42, "Vzz_axis": "at 55° to its shortest bond (to Sn)", "isotope": "69Ga", "quadrupole_coupling_size_MHz": 5.26, "highest_NQR_line_MHz": 2.71}, "Sn1": {"Vzz_1e21_V_per_m2": 6.31, "asymmetry": 0.83}, "Sn2": {"Vzz_1e21_V_per_m2": -13.2, "asymmetry": 0.91}}}, "ground_state": {"method": "r²SCAN", "program": "dft", "energy_above_hull_meV_per_atom": 61, "magnetic_order": "none"}, "notes_on_the_results": {"notes": ["By Löwdin's projections, Ga's p orbital along the axis of Vzz holds 0.72 electrons, and the two across it 0.78 each on average. These counts move charge from anions to cations, so they compare only between sites with like neighbours, and to about 0.03 electron. In our tests an imbalance of under 0.2 electron followed the gradient poorly.", "At Sr1, Sr2, Sr3, Sn1 and Sn2, a coarser mesh of k-points may change the gradient by up to a quarter, or by 0.04 × 10²¹ V/m² where it is small.", "Where the asymmetry is near 1, Vzz's sign and axis say little."]}, "run_times": {"this_property": ["r²SCAN single point with electric field gradients, 2 runs (24 atoms): 45 s (108 k-points) and 63 s (264 k-points) on 16 vCPUs (Intel Xeon).", "r²SCAN single point (24 atoms, 108 k-points): 62 s on 16 vCPUs (Intel Xeon).", "Together these used 45 vCPU-minutes."]}}